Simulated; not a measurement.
{"formula": "SrCuAuSn2", "space_group": "I-4m2", "property": "plasma frequency and Fermi velocity", "method": {"name": "r²SCAN", "program": "The DFT code and BoltzTraP2 26.3.1", "known_error": "In our tests on 28 metals, its plasma frequencies missed the measured ones by 13% in the median and were mostly too high, most of all in the magnets Fe and FeSn, at 1.7 and 2.6 times the measured."}, "notes": ["BoltzTraP2 interpolated the bands from 153 irreducible k-points. The sums over the Fermi surface are at 300 K, without spin–orbit coupling. The plasma frequency is Drude's, unscreened. All electrons are taken to have one mean free path λ, which isn't calculated. Correlations that make electrons heavier are left out.", "The remaining notes are on the crystal's structure and ground state.", "r²SCAN puts grey tin, the reference for Sn, about 0.1 eV per atom too far below white tin, the metal (against the real difference in Mehl et al., arXiv:2010.07168). So a metal's formation energy can be about 0.1 eV too high for each Sn atom, as our fit to measured intermetallics also finds, with a wide scatter. That changes its energy above the hull only where elemental Sn is a competing phase."], "values": {"plasma_frequency_eV": 5.52, "rms_fermi_velocity_1e5_m_per_s": 9.46, "resistivity_times_mean_free_path_1e-16_ohm_m2": 15.6, "lowest_plasma_frequency_eV": 5.1, "highest_plasma_frequency_eV": 6.29, "resistivity_times_mean_free_path_along_best_axis_1e-16_ohm_m2": 13.1, "resistivity_times_mean_free_path_along_worst_axis_1e-16_ohm_m2": 17.2}, "structure": {"cell": {"a": 4.645, "c": 11.175}, "sites": [["Sr", "2a", 0, 0, 0], ["Cu", "2c", 0, 0.5, 0.25], ["Au", "2d", 0, 0.5, 0.75], ["Sn", "4e", 0, 0, 0.3716]], "relaxed_in": "r²SCAN", "starting_structure": "a calculated one from the Alexandria database"}, "ground_state": {"method": "r²SCAN", "program": "dft", "energy_above_hull_meV_per_atom": 57, "magnetic_order": "none"}, "notes_on_the_results": {"notes": ["The plasma frequency is 5.10 eV in the ab plane and 6.29 along c, with a root mean square of 5.52. On their own k-mesh, these sums have 0.31 states per eV and atom at the Fermi level.", "The resistivity times λ is 17.2 × 10⁻¹⁶ Ω m² in the ab plane and 13.1 along c, with a harmonic mean of 15.6."]}, "run_times": {"this_property": ["r²SCAN single point with band energies, 3 runs (5 atoms, 400 k-points): from 23 s (bands at 66 k-points) to 46 s (bands at 320 k-points) on 4 vCPUs (AMD EPYC), summing to 1.7 min.", "BoltzTraP2, band interpolation and Boltzmann transport, 2 runs (5 atoms, 3 bands): 12 s (66 irreducible k-points) and 12 s (153 irreducible k-points) on 4 vCPUs (Intel Xeon).", "Together these used 8.3 vCPU-minutes."]}}